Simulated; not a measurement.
{"formula": "Ag3P2O7", "space_group": "Imma", "property": "lattice thermal conductivity", "of": {"temperature_K": 600}, "method": {"name": "the phonons' Boltzmann equation by relaxation times, with three-phonon and isotope scattering but none by spins, and wave-like tunnelling between branches, on forces from r²SCAN", "program": "The DFT code and phono3py 4.13, with our own scripts for the force constants", "known_error": "In our tests near 300 K, some in PBEsol, crystals that were too anharmonic for this method or had imaginary modes came out at 0.3 to 4 times the measured value."}, "notes": ["The crystal is taken as perfectly ordered, and any mixing of its elements on one kind of site, as in a solid solution, would usually lower the conductivity, and greatly if their masses differ widely.", "The forces are those of the antiferromagnetic state that was calculated, at 0 K. Heat that the spins carry is left out, and so is their scattering of phonons. That scattering would lower the lattice's part, above all where the spins are disordered. In our test at 300 K, MnF₂, MnO and MnTe, and NiO and Fe₂O₃ with a U, came out at 0.7 to 1.4 times their measured conductivities, but Cr₂O₃ at 3.4 times.", "An element's sites are numbered in the order in which the structure lists them.", "Wavevectors q are in the reciprocal axes of the conventional cell. After ≡ comes the shortest equivalent one.", "The remaining notes are on the crystal's structure and ground state.", "r²SCAN can choose the wrong magnetic order, or give one to a crystal that really has none."], "caution": "Some of these results are doubtful; see the notes after them.", "values": {"conductivity_W_per_m_K": null}, "structure": {"cell": {"a": 8.686, "b": 14.099, "c": 5.568}, "sites": [["Ag", "4c", 0.25, 0.25, 0.25], ["Ag", "8f", 0.2075, 0, 0], ["P", "8h", 0, 0.1461, 0.6132], ["O", "4e", 0, 0.25, 0.7358], ["O", "8h", 0, 0.0754, 0.8156], ["O", "16j", 0.1473, 0.139, 0.4618]], "relaxed_in": "r²SCAN", "starting_structure": "a calculated one from the Open Quantum Materials Database"}, "ground_state": {"method": "r²SCAN", "program": "dft", "energy_above_hull_meV_per_atom": 0, "magnetic_order": "antiferromagnetic"}, "notes_on_the_results": {"notes": ["The conductivity isn't settled, since the fitted force constants give imaginary phonons, among them one of 2i cm⁻¹ at the zone-boundary point q = (0, 0, 1) ≡ (0, 1, 0) (in the Brillouin zone of Imma), with 96% of its kinetic energy on Ag (87% on Ag2), which may be the fit's error or a real instability.", "With the imaginary modes simply left out, phono3py gives 0.72 W/(m K) at 600 K, as a mean over directions, with principal values from 0.61 to 0.81. That is by relaxation times and tunnelling, and without four-phonon scattering. It may be far off, and counts as no value. In our test in DFT, five real crystals with modes of up to 110i cm⁻¹ came out at 0.3 to 1.9 times their measured conductivities.", "In its harmonic spectrum, by frozen waves, a mode at Γ or on the zone's boundary is too soft, beside the calculation's noise, to be sure of its frequency or that it's real.", "The remaining notes are on the crystal's structure and ground state.", "The crystal's relaxation began in space group C2/c with 24 atoms in the primitive cell, and ended within 0.03 Å of the higher symmetry of space group Imma.", "Without a U, the gap in r²SCAN of a compound with moments on an open d shell can be several times too narrow."]}, "run_times": {"this_property": ["Drawing of randomly displaced supercells: 2 s on 4 vCPUs (AMD EPYC).", "r²SCAN single point, 62 runs (spin-polarised): from 55 s (72 atoms, 18 k-points) to 3.8 min (120 atoms, 24 k-points) on 16 vCPUs, summing to 2.1 h.", "phono3py, harmonic phonons, after a fit of force constants to given forces (24 atoms, 270 q-points): 78 s on 16 vCPUs (AMD EPYC).", "phono3py, phonon Boltzmann transport by relaxation times with three-phonon scattering, after a fit of force constants to given forces (24 atoms, 270 q-points): 3.3 min on 16 vCPUs (AMD EPYC).", "Together these used 35 vCPU-hours."]}}